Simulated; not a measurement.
{"property": "hyperfine couplings of a paramagnetic defect, as ESR and ENDOR would see them", "host": "β-Ga₂O₃", "formula": "Ga2O3", "defect": "an interstitial O", "symbol": "O_i", "charge": 1, "spin_S": "1/2", "method": "Every coupling is calculated by DFT, and not measured, in the plane-wave PAW program VASP 6.6.1 (a patched build), with the tensors as in Szász, Hornos, Marsman and Gali (Phys. Rev. B 88, 075202). Each is under its method's name: the screened hybrid HSE06; DD-PBE0, an unscreened hybrid with a share of 1/ε∞ = 0.265 of exact exchange (with ε∞ from r²SCAN in our DFT code); the meta-GGA r²SCAN; or the GGA PBEsol. With less exact exchange a trapped carrier tends to spread further. The cell has 170 sites, on r²SCAN's lattice from our DFT code, with the Γ point alone, a cutoff of 405 eV and the PAW files Ga_d_GW and O. The starting structure and the spin came from an earlier search over sites, shapes and spins, in r²SCAN and HSE06 in our DFT code. HSE06 relaxed it at that spin, aiming at forces under 0.05 eV/Å. Each method was then made self-consistent at that one structure and spin, from HSE06's orbitals. The contact term includes VASP's perturbative term for the core's polarisation at O, which VASP finds with a GGA's potential in every method. It leaves out the frozen core's polarisation at Ga. The calculation is scalar-relativistic, with no spin–orbit coupling, and so has no g shift and no orbital term. It has no vibrations either. Nuclear spins, moments and abundances are from EasySpin's table, after Stone (IAEA INDC(NDS)-0658 and 0650).", "lab_check": "For nuclei other than transition-metal guests' own, the method passed its check against 73 measured couplings of 45 centres: HSE06's median error in a coupling's size was 7%, with 65 within 30%. DD-PBE0's was 7%, r²SCAN's 10% and PBEsol's 19%. HSE06's median error in 16 measured quadrupole couplings' sizes was 8%, and 58 of 71 centres had the point group of their source's model. Signs weren't checked, and many of the measured values were read from abstracts or from others' tables. Another 8 measured centres have no finished calculation.", "known_error": "In tests in HSE06 on a few centres, the largest coupling of the atom with the most spin changed by up to 7% in a cell twice as large (5 centres, in SiC, AlN, Si₃N₄ and HfO₂), by up to 3% with a higher cutoff and finer grids (9 centres), and by under 1% when relaxed further (10). In the first two of those tests, weaker couplings changed by up to 11% and 6%. All of those were at the Γ point. For five more centres in smaller cells of InGaZnO₄, In₂O₃ and ZnO, three of them at a mean-value point, the higher cutoff and finer grids changed none by over 4%. In narrower gaps the spin reaches further, and the errors are larger: for Se⁺ in Si, in PBEsol, 512 sites on a mesh changed the nearest Si's coupling by about 20%, and a weaker one by over a factor of two. Each PAW file was tested on a few small radicals or free ions, against all-electron X2C in PySCF in the same functional, with the coupling's operator by our own code. Each isotope below has VASP's error in a for the worst test with s-like spin, and for the worst with pure p or d spin, whose a comes from polarisation alone, where there was such a test. Those errors are percentages of the all-electron HSE06 value, and a positive one lies on the side away from zero. With p or d spin, much of r²SCAN's and PBEsol's difference from HSE06 in a is this error in the core's treatment, so b and the atoms' spins compare the functionals more fairly. The field gradients weren't tested in that way. Quadrupole couplings of B, Zn, Ga, Ge and In may be somewhat off. Searching 61 defects again, with three times the random moves, found a lower state at 7 of their 183 stable charges (4%).", "definitions": "Couplings are for H = S·A·I, with the state's whole spin S, and include the sign of the isotope's magnetic moment. The isotropic part a is the contact term. The axial part b is half of the dipolar principal value of largest size, so an axial tensor has a + 2b along its axis and a − b across it. At g = 2, 28.0 MHz splits a line by 1 mT. Vzz is the electric field gradient's principal value of largest size, and η is |Vxx − Vyy|/|Vzz|. In the methods other than HSE06, b and Vzz are from the principal values whose axes lie nearest to HSE06's. An atom's spin is the net spin, in electrons, of all the space that is nearer to it than to any other atom, so a vacancy's is shared among its neighbours. The parts by angular momentum are those within its PAW sphere, which misses much of a diffuse orbital and can take in some of a neighbour's. Places are in Å from the defect's middle. They and the axes are in the Cartesian frame of the primitive cell below. A small v is a vacancy.", "structure_in_HSE06": {"in_words": "One O lies 0.83 Å from a 3-fold site of O, with 1 O at 1.31 Å and 1 Ga at 2.00 Å. Of the host's other atoms, these have drawn apart: Ga–O from 1.94 to 2.86 Å.", "atoms_as_element_x_y_z_spin": ["O -0.16 0.63 -0.07 0.51", "O 0.16 -0.63 0.07 0.41", "Ga 0.54 1.60 -1.68 0.00", "Ga 0.81 -0.17 1.96 0.00", "O 0.18 3.03 -0.37 0.01", "O -2.37 1.42 0.91 0.03", "O -1.41 1.46 -2.20 0.00", "O 1.64 1.41 1.76 0.00"]}, "spin_on_all_atoms_by_element": {"HSE06": {"Ga": -0.01, "O": 1.0}, "DD-PBE0": {"Ga": -0.01, "O": 1.01}, "r²SCAN": {"Ga": -0.01, "O": 1.01}, "PBEsol": {"Ga": 0.0, "O": 1.0}}, "isotopes": {"¹⁷O": {"I": "5/2", "γ/2π_MHz/T": -5.774, "Q_barn": -0.0256, "natural_abundance_percent": 0.038, "tests_on_radicals": {"with s-like spin": {"all_electron_a_in_HSE06_MHz": -275, "VASP's_error_percent": {"HSE06": 3, "r²SCAN": 15, "PBEsol": 6}}, "with pure p spin": {"all_electron_a_in_HSE06_MHz": -58.8, "VASP's_error_percent": {"HSE06": 5, "r²SCAN": 69, "PBEsol": 19}}, "VASP's_error_in_b_in_HSE06_percent": 2}}, "⁶⁹Ga": {"I": "3/2", "γ/2π_MHz/T": 10.248, "Q_barn": 0.171, "natural_abundance_percent": 60.108, "tests_on_radicals": {"with s-like spin": {"all_electron_a_in_HSE06_MHz": 1783, "VASP's_error_percent": {"HSE06": -1, "r²SCAN": -3, "PBEsol": 0}}, "with pure p spin": {"all_electron_a_in_HSE06_MHz": -310, "VASP's_error_percent": {"HSE06": 22, "r²SCAN": 31, "PBEsol": 5}}, "VASP's_error_in_b_in_HSE06_percent": -2}}}, "about_the_shells": "No symmetry was imposed on the runs. The approximate point group has those of the crystal's operations that keep the nearby atoms within 0.07 Å (0.2 Å in a flexible network, if its bonds match), and the main spins and their couplings within 15%, in HSE06 or on a mesh if one was run. Spins and tensors are averaged over it, since the supercell and its k-point often have less symmetry than the defect. Where they split like nuclei by more than that, the group found is too low. A shell is the nuclei of one element that lie about as far from the defect's middle and whose principal values match within about 5% of the largest, by symmetry or by chance. Its values are their mean, and its place, neighbours and axis are those of one of them. Only the defect's own atoms, those with the most spin and the most strongly coupled are given, and none that lies nearly as close to the defect's image in the next cell. The values are for one frozen structure, whose spin can be gathered on fewer atoms than ESR finds. A real centre that hops or tunnels between like distortions shows their average, and one on another of the host's sites may differ.", "approximate_point_group": "C1", "shells": [{"nucleus": "¹⁷O", "count": 1, "role": "the defect's own and the one with the most spin in HSE06", "place_Å": "-0.16 0.63 -0.07", "neighbours": "1 O at 1.31 Å and 1 Ga at 2.00 Å", "spin_on_each_atom": {"HSE06": 0.51, "DD-PBE0": 0.513, "r²SCAN": 0.479, "PBEsol": 0.445}, "spin_in_its_sphere_in_HSE06": {"s": 0.009, "p": 0.434}, "isotropic_a_MHz": {"HSE06": -47.1, "DD-PBE0": -48.1, "r²SCAN": -69.5, "PBEsol": -24.0}, "core's_part_of_a_in_HSE06_MHz": 76.1, "axial_b_MHz": {"HSE06": -92.1, "DD-PBE0": -92.7, "r²SCAN": -87.0, "PBEsol": -78.1}, "principal_values_in_HSE06_MHz": [-231, 46.7, 43.2], "axis_of_b_in_HSE06": "0.97 0.21 0.10", "quadrupole_coupling_eQVzz/h_MHz": {"HSE06": 14.7, "DD-PBE0": 14.8, "r²SCAN": 14.2, "PBEsol": 13.1}, "η_in_HSE06": 0.89}, {"nucleus": "¹⁷O", "count": 1, "role": "the defect's own", "place_Å": "0.16 -0.63 0.07", "from_the_nearest_atom_with_the_most_spin_Å": 1.31, "neighbours": "1 O at 1.31 Å and 2 Ga at 2.05 to 2.06 Å", "spin_on_each_atom": {"HSE06": 0.413, "DD-PBE0": 0.414, "r²SCAN": 0.396, "PBEsol": 0.379}, "spin_in_its_sphere_in_HSE06": {"s": 0.008, "p": 0.349}, "isotropic_a_MHz": {"HSE06": -42.8, "DD-PBE0": -43.8, "r²SCAN": -59.0, "PBEsol": -20.7}, "core's_part_of_a_in_HSE06_MHz": 62.3, "axial_b_MHz": {"HSE06": -75.9, "DD-PBE0": -76.2, "r²SCAN": -72.4, "PBEsol": -66.7}, "principal_values_in_HSE06_MHz": [-195, 35.1, 31.0], "axis_of_b_in_HSE06": "0.97 0.24 0.04", "quadrupole_coupling_eQVzz/h_MHz": {"HSE06": -13.1, "DD-PBE0": -13.1, "r²SCAN": -13.1, "PBEsol": -12.6}, "η_in_HSE06": 0.67}, {"nucleus": "⁶⁹Ga", "count": 1, "place_Å": "0.54 1.60 -1.68", "from_the_nearest_atom_with_the_most_spin_Å": 2.0, "neighbours": "6 O at 1.90 to 2.03 Å", "spin_on_each_atom": {"HSE06": 0.001, "DD-PBE0": 0.001, "r²SCAN": 0.001, "PBEsol": 0.002}, "spin_in_its_sphere_in_HSE06": {"s": -0.001, "p": -0.001, "d": 0.002}, "isotropic_a_MHz": {"HSE06": -20.0, "DD-PBE0": -19.9, "r²SCAN": -22.8, "PBEsol": -11.1}, "axial_b_MHz": {"HSE06": 2.27, "DD-PBE0": 2.27, "r²SCAN": 2.15, "PBEsol": 2.49}, "principal_values_in_HSE06_MHz": [-22.5, -22.0, -15.4], "axis_of_b_in_HSE06": "-0.13 -0.62 0.78", "quadrupole_coupling_eQVzz/h_MHz": {"HSE06": -5.48, "DD-PBE0": -5.52, "r²SCAN": -5.26, "PBEsol": -5.22}, "η_in_HSE06": 0.56}, {"nucleus": "⁶⁹Ga", "count": 1, "place_Å": "0.55 -1.77 -1.60", "from_the_nearest_atom_with_the_most_spin_Å": 2.94, "neighbours": "6 O at 1.92 to 2.06 Å", "spin_on_each_atom": {"HSE06": -0.002, "DD-PBE0": -0.002, "r²SCAN": -0.003, "PBEsol": -0.002}, "spin_in_its_sphere_in_HSE06": {"s": -0.001, "p": -0.002}, "isotropic_a_MHz": {"HSE06": -19.2, "DD-PBE0": -19.0, "r²SCAN": -24.2, "PBEsol": -22.9}, "axial_b_MHz": {"HSE06": 0.11, "DD-PBE0": 0.11, "r²SCAN": 0.19, "PBEsol": 0.11}, "principal_values_in_HSE06_MHz": [-19.4, -19.2, -19.0], "quadrupole_coupling_eQVzz/h_MHz": {"HSE06": -11.6, "DD-PBE0": -11.7, "r²SCAN": -10.9, "PBEsol": -10.5}, "η_in_HSE06": 0.78}, {"nucleus": "¹⁷O", "count": 1, "place_Å": "-2.37 1.42 0.91", "from_the_nearest_atom_with_the_most_spin_Å": 2.54, "neighbours": "3 Ga at 1.84 to 1.94 Å", "spin_on_each_atom": {"HSE06": 0.027, "DD-PBE0": 0.025, "r²SCAN": 0.044, "PBEsol": 0.056}, "spin_in_its_sphere_in_HSE06": {"s": 0.001, "p": 0.024}, "isotropic_a_MHz": {"HSE06": -8.64, "DD-PBE0": -8.55, "r²SCAN": -12.0, "PBEsol": -9.35}, "core's_part_of_a_in_HSE06_MHz": 3.95, "axial_b_MHz": {"HSE06": -5.14, "DD-PBE0": -4.93, "r²SCAN": -7.8, "PBEsol": -9.22}, "principal_values_in_HSE06_MHz": [-18.9, -3.66, -3.33], "axis_of_b_in_HSE06": "0.85 -0.28 -0.45", "quadrupole_coupling_eQVzz/h_MHz": {"HSE06": 5.72, "DD-PBE0": 5.73, "r²SCAN": 5.29, "PBEsol": 5.14}, "η_in_HSE06": 0.41}, {"nucleus": "⁶⁹Ga", "count": 1, "place_Å": "0.81 -0.17 1.96", "from_the_nearest_atom_with_the_most_spin_Å": 2.39, "neighbours": "4 O at 1.79 to 2.05 Å", "spin_on_each_atom": {"HSE06": -0.002, "DD-PBE0": -0.002, "r²SCAN": -0.002, "PBEsol": -0.001}, "spin_in_its_sphere_in_HSE06": {"s": -0.001, "p": -0.002}, "isotropic_a_MHz": {"HSE06": -6.65, "DD-PBE0": -6.51, "r²SCAN": -7.02, "PBEsol": -5.93}, "axial_b_MHz": {"HSE06": 1.05, "DD-PBE0": 1.03, "r²SCAN": 1.09, "PBEsol": 1.27}, "principal_values_in_HSE06_MHz": [-8.11, -7.28, -4.56], "axis_of_b_in_HSE06": "0.03 -0.33 0.94", "quadrupole_coupling_eQVzz/h_MHz": {"HSE06": 77.3, "DD-PBE0": 77.7, "r²SCAN": 74.5, "PBEsol": 72.7}, "η_in_HSE06": 0.18}, {"nucleus": "¹⁷O", "count": 1, "place_Å": "0.18 3.03 -0.37", "from_the_nearest_atom_with_the_most_spin_Å": 2.44, "neighbours": "3 Ga at 1.84 to 1.96 Å", "spin_on_each_atom": {"HSE06": 0.011, "DD-PBE0": 0.011, "r²SCAN": 0.015, "PBEsol": 0.018}, "spin_in_its_sphere_in_HSE06": {"p": 0.01}, "isotropic_a_MHz": {"HSE06": -2.62, "DD-PBE0": -2.59, "r²SCAN": -3.29, "PBEsol": -2.87}, "core's_part_of_a_in_HSE06_MHz": 1.65, "axial_b_MHz": {"HSE06": -2.45, "DD-PBE0": -2.38, "r²SCAN": -3.05, "PBEsol": -3.3}, "principal_values_in_HSE06_MHz": [-7.52, -0.23, -0.1], "axis_of_b_in_HSE06": "-0.26 0.97 0.00", "quadrupole_coupling_eQVzz/h_MHz": {"HSE06": 5.17, "DD-PBE0": 5.15, "r²SCAN": 5.03, "PBEsol": 5.14}, "η_in_HSE06": 0.69}, {"nucleus": "⁶⁹Ga", "count": 1, "place_Å": "-2.76 1.44 -0.88", "from_the_nearest_atom_with_the_most_spin_Å": 2.84, "neighbours": "4 O at 1.83 to 1.88 Å", "spin_on_each_atom": {"HSE06": -0.001, "DD-PBE0": -0.001, "r²SCAN": -0.002, "PBEsol": -0.001}, "spin_in_its_sphere_in_HSE06": {"p": -0.001}, "isotropic_a_MHz": {"HSE06": -7.04, "DD-PBE0": -6.98, "r²SCAN": -7.69, "PBEsol": -7.26}, "axial_b_MHz": {"HSE06": 0.28, "DD-PBE0": 0.28, "r²SCAN": 0.25, "PBEsol": 0.31}, "principal_values_in_HSE06_MHz": [-7.43, -7.19, -6.48], "axis_of_b_in_HSE06": "0.70 -0.69 0.18", "quadrupole_coupling_eQVzz/h_MHz": {"HSE06": 19.2, "DD-PBE0": 19.2, "r²SCAN": 18.8, "PBEsol": 18.9}, "η_in_HSE06": 0.21}], "agreement_between_methods": {"about": "Each is against HSE06. The overlap is 1 − Σ|s − s′|/Σ(|s| + |s′|) over all atoms, and is 1 where their spins are the same. The counts and the mean are over the shells above that have a principal value of 5 MHz or more in HSE06, and the mean is of the changes' sizes, in the principal value whose axis lies nearest to that of HSE06's largest. DD-PBE0 has nearly HSE06's share of exact exchange in this host, so their agreement is little test.", "DD-PBE0": {"overlap_of_the_atoms'_spins": 1.0, "shells_with_the_same_sign_of_a": "8 of 8", "same_strongest_shell": true, "mean_change_in_the_largest_principal_value_percent": 1}, "r²SCAN": {"overlap_of_the_atoms'_spins": 0.95, "shells_with_the_same_sign_of_a": "8 of 8", "same_strongest_shell": true, "mean_change_in_the_largest_principal_value_percent": 17}, "PBEsol": {"overlap_of_the_atoms'_spins": 0.9, "shells_with_the_same_sign_of_a": "8 of 8", "same_strongest_shell": true, "mean_change_in_the_largest_principal_value_percent": 23}}, "host_crystal": {"space_group": "C2/m", "primitive_cell_Å": ["0.0000 3.0398 0.0000", "-1.3888 0.0000 5.6410", "6.1283 -1.5199 0.0022"], "supercell_matrix": [[-2, -2, -1], [-4, 1, 0], [1, -1, -2]], "nearest_image_Å": 12.6}, "run_times": ["a rough start in PBEsol or PBEsol+U, an HSE06 relaxation, and the couplings in HSE06 and then in the three other methods, in VASP (171 atoms): 10,522 s on 32 vCPUs (AMD EPYC)."]}